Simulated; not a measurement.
{"title": "On HfF₄(100), SiBr₄ hands one Br to one Hf atom, and leaves with one of the surface's halogen atoms", "sort": "barrier of a ligand exchange", "process": "A model of a step in thermal atomic layer etching. Materials and reagents are varied systematically, so this pair needn't be a known or workable etch.", "equation": "F* + SiBr₄ → Br* + SiFBr₃", "notation": "A star marks what is bound to the surface. Each gas is the one written molecule, though some would condense or form dimers, as those of Al and Ga do strongly.", "surface": "HfF₄(100). The reacting atom is one of the top Hf atoms, chosen for its low coordination. It starts with 6 F as neighbours, of which 1 F is terminal. Only paths that hand the ligand to that atom were searched.", "series": [{"series": "On fluorides and fluorinated surfaces, SiBr₄ hands one Br to a metal atom, and leaves with one of the surface's halogen atoms", "what_changes": "the surface", "here": "HfF₄(100)"}, {"series": "On surfaces of HfF₄, SiBr₄ hands one Br to a metal atom, and leaves with one of the surface's halogen atoms", "what_changes": "the face or the site", "here": "HfF₄(100)"}, {"series": "On HfF₄(100), a reagent hands one Br to one Hf atom, and leaves with one of the surface's halogen atoms", "what_changes": "the reagent", "here": "SiBr₄"}, {"series": "On HfF₄(100), SiL₄ hands one L to one Hf atom, and leaves with one of the surface's halogen atoms", "what_changes": "the ligand L", "here": "Br"}], "method": {"slab": "The slab was cut from the crystal, at r²SCAN+rVV10's lattice, as a stoichiometric and nonpolar one whose ending the learned potential PET-MAD chose. Both its sides were relaxed in r²SCAN+rVV10 before its lowest atoms were held. For this record DFT relaxed all but the 54 held atoms of the slab's 160 (Hf₃₂F₁₂₈), in a periodic cell of 12.51 by 12.51 Å at 104° (1.52 nm²) that is 30 Å high.", "dft": "Plane-wave PAW DFT, with a cutoff of 570 eV (around which the plane waves fade out), the Γ point alone, Gaussian smearing of 0.02 eV and a dipole correction. Each gas is one molecule in a box, at the same cutoff. Structures were converged on r²SCAN+rVV10's own forces, to 0.03 eV/Å unless a doubt says otherwise, by our optimiser, in which a learned potential only chooses the next point. Each energy is then a single point with a search for lower electronic states, magnetic ones included. The values in HSE06-D3(BJ), rev-vdW-DF2, RPBE and ωB97M-V are such single points on r²SCAN+rVV10's structures, and not those methods' own minima or saddles. RPBE has no dispersion term, so can put a state that dispersion binds, as it does a large adsorbed molecule, far too high.", "search": "Paths were searched with the potential PET-MAD (PET-MAD-S 1.6, learned from r²SCAN without spin), with D3(BJ) added. From 60 choices of reacting atoms it relaxed 222 poses with the bonds half made, tried to climb from 33 of them to saddles, and drove the bonds from 20 other starts, and found 42 paths, repeats included. The choices were of these sorts: Si goes to a terminal F of the same Hf atom; Si goes to a terminal F that isn't bonded to that Hf atom; Si goes to a bridging F of the same Hf atom; Si goes to a bridging F that isn't bonded to that Hf atom. 6 of the lowest paths were then tried in DFT. The record gives one that runs downhill from the gas if there is one, and otherwise the lowest, preferring those without side reactions. Each saddle has a negative curvature in DFT, and was followed down on both sides. A lower path, or another reaction altogether, may exist. Any barrier between the gas and the path's start wasn't searched for in DFT. Where a path's products lie above its saddle, it was ranked mostly by their energy in the potential. The potential also searched for deeper bound states, from about 30 starts in which the ligand had already passed.", "zero_point_terms": "They are harmonic, from the vibrations of 14 atoms at and around the reacting bonds, with all the others held.", "warnings": "The optimiser's points go through the program's interface for dynamics, which can warn of a trajectory's energy whenever the search jumps to an unrelated structure. A real change of electronic state at a given structure shows against its single point, and is then listed as a doubt."}, "known_errors": ["This sort missed our check against the temperatures at which chlorosilanes begin to exchange Cl for F on fluoride powders, which tests only an order. Over 14 cases, the path's highest point over the free reagent in r²SCAN+rVV10 put 16 of 22 like pairs (73%) in the measured order, where the mark was 75% and chance gives 50%. No other reagent or sort of surface was tested. Si(CH₃)₄, which doesn't react, lay above SiCl₄ on 5 of the 5 fluorides that have both values, where the mark was 5 of 6. No single step's measured barrier was found.", "A search with twice the effort and another seed led DFT to a highest saddle or a product over 0.1 eV lower in 8 of 28 repeated cases (by up to 1.19 eV), and to another sort of outcome in 3. On bare oxides alone, it found a lower one in 4 of 7. A finer k-mesh changed 14 cases' energies by 0.003 eV on average (0.4% of their mean size), and by at most 0.01.", "Molecules and crystals passed our check of the changes between like cases, against measured or tabulated enthalpies, which include the vibrations that these energies lack. r²SCAN+rVV10's mean errors, with their shares of the enthalpies' mean size, were 0.17 eV (5%) for 19 sublimations of halides, 0.10 eV (9%) for 13 gaseous dimers and adducts, 0.31 eV (33%) for 9 gas reactions that each exchange two to four F for Cl (half of it from InF₃ alone) and 0.33 eV (35%) for 4 reactions that form gaseous acetylacetonates. In the first two groups its values mostly lie above the enthalpies. On r²SCAN+rVV10's structures the four shares were 4, 8, 50 and 52% in HSE06-D3(BJ); 11, 10, 39 and 46% in rev-vdW-DF2; 43, 42, 41 and 53% in RPBE; 4, 5, 35 and 24% in ωB97M-V.", "Energies are electronic ones, extrapolated to no smearing, with no zero-point, thermal or entropy terms and no spin–orbit coupling. They hold for this slab and coverage, and the slab's size wasn't varied for this case."], "doubts": ["Some of these results are doubtful; see the notes after them."], "reacting_bonds": {"site_and_mechanism": "Si goes to a terminal F that isn't bonded to that Hf atom", "bonds_to_form": ["Br165–Hf30", "Si161–F145"], "bonds_to_break": ["Si161–Br165"]}, "outcome": "One saddle was found on the path. Off this path, a larger rise is the leaving molecule's desorption (with any later settling of the surface), after the exchange, from the most strongly bound state that a separate search found.", "values": [{"quantity": "barrier", "definition": "The energy of the saddle less that of the adsorbed complex. The path itself starts 0.14 eV above the latter, and no barrier between those two was calculated.", "eV": {"r²SCAN+rVV10": 0.79, "HSE06-D3(BJ)": 0.85, "rev-vdW-DF2": 0.87, "RPBE": 1.18, "ωB97M-V": 0.82}, "agreement": "The slab's 4 methods with dispersion span 0.08 eV, or 10% of r²SCAN+rVV10's value.", "zero_point_term_to_add_eV": {"r²SCAN+rVV10": 0.0}}, {"quantity": "saddle's energy from the gas", "definition": "The energy of the saddle less that of the reactants apart. It's negative where the saddle lies below the gas's level.", "eV": {"r²SCAN+rVV10": 0.17, "HSE06-D3(BJ)": 0.23, "rev-vdW-DF2": 0.49, "RPBE": 1.87, "ωB97M-V": 0.18}, "agreement": "The slab's 4 methods with dispersion agree on the sign, and span 0.32 eV, or 188% of r²SCAN+rVV10's value. RPBE, without dispersion, has the same sign as r²SCAN+rVV10.", "zero_point_term_to_add_eV": {"r²SCAN+rVV10": 0.02}}, {"quantity": "reverse barrier", "definition": "The energy of the saddle less that of the path's end.", "eV": {"r²SCAN+rVV10": 0.93, "HSE06-D3(BJ)": 0.94, "rev-vdW-DF2": 0.9, "RPBE": 1.17, "ωB97M-V": 0.98}, "agreement": "The slab's 4 methods with dispersion span 0.08 eV, or 9% of r²SCAN+rVV10's value.", "zero_point_term_to_add_eV": {"r²SCAN+rVV10": -0.02}}, {"quantity": "largest rise", "definition": "Each method's own largest rise from one state to a later one, between the reactants and the products, among the path's states that it calculated. In r²SCAN+rVV10 it's from the path's end to the products apart.", "eV": {"r²SCAN+rVV10": 0.82, "HSE06-D3(BJ)": 0.85, "rev-vdW-DF2": 0.87, "RPBE": 1.87, "ωB97M-V": 0.87}, "agreement": "The slab's 4 methods with dispersion span 0.05 eV, or 6% of r²SCAN+rVV10's value.", "zero_point_term_to_add_eV": {"r²SCAN+rVV10": -0.02}}, {"quantity": "adsorption energy", "definition": "The energy of the adsorbed complex less that of the reactants apart. It's negative where the gas binds, before it reacts. Only places near the reacting sites were searched.", "eV": {"r²SCAN+rVV10": -0.62, "HSE06-D3(BJ)": -0.63, "rev-vdW-DF2": -0.38, "RPBE": 0.69, "ωB97M-V": -0.64}, "agreement": "The slab's 4 methods with dispersion agree on the sign, and span 0.26 eV, or 42% of r²SCAN+rVV10's value. RPBE, without dispersion, has the opposite sign to r²SCAN+rVV10.", "zero_point_term_to_add_eV": {"r²SCAN+rVV10": 0.02}}, {"quantity": "reaction energy", "definition": "The energy of the products apart less that of the reactants apart. It's negative where the step releases energy. The surface after was relaxed from this path's end, and may not be in its lowest form.", "eV": {"r²SCAN+rVV10": 0.06, "HSE06-D3(BJ)": 0.09, "rev-vdW-DF2": 0.18, "RPBE": 0.38, "ωB97M-V": 0.07}, "agreement": "The slab's 4 methods with dispersion agree on the sign, and span 0.12 eV. RPBE, without dispersion, has the same sign as r²SCAN+rVV10.", "zero_point_term_to_add_eV": {"r²SCAN+rVV10": 0.02}}, {"quantity": "reaction energy before anything leaves", "definition": "The energy of the path's end less that of the reactants apart.", "eV": {"r²SCAN+rVV10": -0.76, "HSE06-D3(BJ)": -0.72, "rev-vdW-DF2": -0.41, "RPBE": 0.69, "ωB97M-V": -0.8}, "agreement": "The slab's 4 methods with dispersion agree on the sign, and span 0.39 eV, or 51% of r²SCAN+rVV10's value. RPBE, without dispersion, has the opposite sign to r²SCAN+rVV10.", "zero_point_term_to_add_eV": {"r²SCAN+rVV10": 0.04}}, {"quantity": "desorption energy of what leaves", "definition": "The energy of the products apart less that of the path's end. It includes the surface's relaxation afterwards, and no barrier to it was searched for.", "eV": {"r²SCAN+rVV10": 0.82, "HSE06-D3(BJ)": 0.81, "rev-vdW-DF2": 0.59, "RPBE": -0.31, "ωB97M-V": 0.87}, "agreement": "The slab's 4 methods with dispersion agree on the sign, and span 0.28 eV, or 34% of r²SCAN+rVV10's value. RPBE, without dispersion, has the opposite sign to r²SCAN+rVV10.", "zero_point_term_to_add_eV": {"r²SCAN+rVV10": -0.02}}, {"quantity": "reaction energy once the surface has settled", "definition": "The same equation's energy, with the surface after in the lowest form that a separate search found for the ligand on that atom. It was relaxed by DFT, at a cutoff of 570 eV throughout, and no path to it was calculated. This record's doubts don't cover that form.", "eV": {"r²SCAN+rVV10": -0.31, "rev-vdW-DF2": -0.21, "RPBE": -0.06, "HSE06-D3(BJ)": -0.28, "ωB97M-V": -0.3}, "agreement": "The slab's 4 methods with dispersion agree on the sign, and span 0.10 eV, or 32% of r²SCAN+rVV10's value. RPBE, without dispersion, has the same sign as r²SCAN+rVV10."}, {"quantity": "energy of the deepest bound state that a separate search found", "definition": "From the reactants apart. The potential proposed it, and DFT relaxed it. The way into it wasn't calculated. In it the exchange is done, and the molecule that is to leave is still adsorbed. It has the bonds Hf25–F145 2.30, Hf30–Br165 2.50, F145–Si161 1.66, Si161–Br162 2.16, Si161–Br163 2.17 and Si161–Br164 2.16 Å.", "eV": {"r²SCAN+rVV10": -0.92, "HSE06-D3(BJ)": -0.86, "rev-vdW-DF2": -0.55, "RPBE": 0.63, "ωB97M-V": -0.93}, "agreement": "The slab's 4 methods with dispersion agree on the sign, and span 0.38 eV, or 41% of r²SCAN+rVV10's value. RPBE, without dispersion, has the opposite sign to r²SCAN+rVV10."}, {"quantity": "rise from that state", "definition": "The energy of the leaving gas and the surface after the step, less that state's. It is the leaving molecule's desorption (with any later settling of the surface), after the exchange, from the most strongly bound state that a separate search found. It matters only if the molecule reaches that state. The other values count from the path's own states.", "eV": {"r²SCAN+rVV10": 0.97, "HSE06-D3(BJ)": 0.96, "rev-vdW-DF2": 0.73, "RPBE": -0.25, "ωB97M-V": 1.0}, "agreement": "The slab's 4 methods with dispersion span 0.27 eV, or 28% of r²SCAN+rVV10's value. RPBE, without dispersion, has the opposite sign to r²SCAN+rVV10."}], "rate_constants": {"about": "log₁₀ of rates in s⁻¹ over one saddle at one site, by harmonic transition-state theory. Each takes its method's energies, and r²SCAN+rVV10's quantum vibrations of the atoms that the zero-point terms cover, with those under 50 cm⁻¹ raised to that. The spread is that of the methods with dispersion. It isn't the whole error, since tunnelling, other paths, anharmonic motion and the other atoms' entropy are left out. None is given where a barrier is too low for the theory, or from a molecule that the method binds by under 3kT. They haven't been checked against measurements, and aren't rates of growth or etching.", "tables": [{"of": "From the gas over the saddle. It's for a free site and an ideal gas at 1 Torr, and holds while adsorbed molecules mostly desorb again. None is given where they would mostly fill the site.", "rates": [{"celsius": 150, "log10_per_second": {"r²SCAN+rVV10": -3.3, "HSE06-D3(BJ)": -3.9, "rev-vdW-DF2": -7.1, "RPBE": -23.4, "ωB97M-V": -3.4}, "spread_in_decades": 3.8}, {"celsius": 250, "log10_per_second": {"r²SCAN+rVV10": -2.7, "HSE06-D3(BJ)": -3.2, "rev-vdW-DF2": -5.8, "RPBE": -19.0, "ωB97M-V": -2.8}, "spread_in_decades": 3.1}, {"celsius": 350, "log10_per_second": {"r²SCAN+rVV10": -2.3, "HSE06-D3(BJ)": -2.7, "rev-vdW-DF2": -4.9, "RPBE": -16.0, "ωB97M-V": -2.3}, "spread_in_decades": 2.6}]}, {"of": "From the adsorbed complex over the saddle. The molecule can desorb instead, so this doesn't rank gases by how readily they react.", "rates": [{"celsius": 150, "log10_per_second": {"r²SCAN+rVV10": 2.5, "HSE06-D3(BJ)": 1.8, "rev-vdW-DF2": 1.6, "RPBE": null, "ωB97M-V": 2.2}, "spread_in_decades": 0.9}, {"celsius": 250, "log10_per_second": {"r²SCAN+rVV10": 4.3, "HSE06-D3(BJ)": 3.7, "rev-vdW-DF2": 3.6, "RPBE": null, "ωB97M-V": 4.0}, "spread_in_decades": 0.7}, {"celsius": 350, "log10_per_second": {"r²SCAN+rVV10": 5.5, "HSE06-D3(BJ)": 5.0, "rev-vdW-DF2": 4.9, "RPBE": null, "ωB97M-V": 5.3}, "spread_in_decades": 0.6}]}, {"of": "Backwards from the path's end over the saddle. The molecule can desorb instead, so this doesn't rank gases by how readily they react.", "rates": [{"celsius": 150, "log10_per_second": {"r²SCAN+rVV10": 1.2, "HSE06-D3(BJ)": 1.0, "rev-vdW-DF2": 1.6, "RPBE": null, "ωB97M-V": 0.6}, "spread_in_decades": 1.0}, {"celsius": 250, "log10_per_second": {"r²SCAN+rVV10": 3.3, "HSE06-D3(BJ)": 3.1, "rev-vdW-DF2": 3.6, "RPBE": null, "ωB97M-V": 2.8}, "spread_in_decades": 0.8}, {"celsius": 350, "log10_per_second": {"r²SCAN+rVV10": 4.7, "HSE06-D3(BJ)": 4.6, "rev-vdW-DF2": 5.0, "RPBE": null, "ωB97M-V": 4.3}, "spread_in_decades": 0.7}]}]}, "states": {"about": "All of these are r²SCAN+rVV10's, unless a key names another method. An atom's number is its place in the cell, and a bonded neighbour is any atom within about 1.3 times the sum of the covalent radii, which at a saddle can be a mere contact. Energies count from the surface before the step, with any arriving gas far away. An imaginary wavenumber is from DFT's curvature along a direction that the optimiser's model gave, so its size is a lower limit. A slab's gap and edges are those of the whole thin slab at its k-points, surface states and underside included, so they aren't the material's own. Where a molecule has no bound empty level, its LUMO is a state of its box. The dipole is the whole cell's, and is positive where its positive end is on top. A bond is called parted once it's over a fifth longer than at first, so its atoms can still be bonded neighbours.", "in_order": [{"state": "the surface before the step", "is": "a minimum", "bonded_neighbours_Å": {"Hf30": "F148 1.87, F128 2.01, F134 2.02, F117 2.02, F139 2.04, F109 2.11", "F145": "Hf24 1.91"}, "bader_charges_e": {"Hf30": 2.91, "F145": -0.7}, "gap_eV": {"r²SCAN+rVV10": 6.04, "HSE06-D3(BJ)": 7.61}, "band_edges_from_the_vacuum_eV": {"r²SCAN+rVV10": {"highest_filled": -10.82, "lowest_empty": -4.78}, "HSE06-D3(BJ)": {"highest_filled": -11.98, "lowest_empty": -4.38}}, "dipole_e_Å": 0.0}, {"state": "the arriving gas", "is": "a molecule of SiBr₄", "lengths_Å": {"Si161–Br165": 2.19}, "bonded_neighbours_Å": {"Si161": "Br164 2.19, Br163 2.19, Br162 2.19, Br165 2.19", "Br165": "Si161 2.19"}, "bader_charges_e": {"Si161": 2.72, "Br165": -0.68}, "homo_lumo_gap_eV": {"r²SCAN+rVV10": 5.37, "HSE06-D3(BJ)": 6.11}}, {"state": "the adsorbed complex", "is": "a minimum off the path, the lowest that was found with the gas whole, which may lie at another site", "energy_eV": -0.62, "lengths_Å": {"Si161–Br165": 2.17, "Br162–Hf30": 3.01, "Br162–Hf26": 3.83}, "bonded_neighbours_Å": {"Hf26": "F146 1.88, F118 2.05, F122 2.06, F120 2.08, F125 2.08, F126 2.13, F121 2.17", "Hf30": "F148 1.88, F134 2.03, F128 2.05, F117 2.05, F139 2.06, F109 2.07, Br162 3.01", "Si161": "Br165 2.17, Br164 2.17, Br163 2.17, Br162 2.28", "Br162": "Si161 2.28, Hf30 3.01", "Br165": "Si161 2.17"}, "bader_charges_e": {"Hf26": 2.93, "Hf30": 2.89, "Si161": 2.71, "Br162": -0.64, "Br165": -0.65, "sum over the atoms from the gas": 0.13}, "gap_eV": {"r²SCAN+rVV10": 3.92, "HSE06-D3(BJ)": 4.88}, "dipole_e_Å": 0.57, "other_bonds_since_the_reactants": "Hf30–Br162 formed"}, {"state": "the path's start", "is": "a minimum", "energy_eV": -0.48, "lengths_Å": {"Br165–Hf30": 2.88, "Si161–F145": 3.68, "Si161–Br165": 2.28}}, {"state": "the saddle", "is": "a saddle", "energy_eV": 0.17, "lengths_Å": {"Br165–Hf30": 2.74, "Si161–F145": 1.86, "Si161–Br165": 2.57}, "angles_deg": {"Si161–Br165–Hf30": 113, "Br165–Si161–F145": 77}, "imaginary_wavenumber_per_cm": 40, "bonded_neighbours_Å": {"Hf30": "F148 1.88, F109 2.05, F134 2.05, F128 2.08, F117 2.10, F139 2.15, Br165 2.74", "F145": "Si161 1.86, Hf24 2.09", "Si161": "F145 1.86, Br164 2.19, Br162 2.22, Br163 2.24, Br165 2.57", "Br165": "Si161 2.57, Hf30 2.74"}, "bader_charges_e": {"Hf30": 2.86, "F145": -0.85, "Si161": 2.7, "Br165": -0.56}, "gap_eV": {"r²SCAN+rVV10": 2.93, "HSE06-D3(BJ)": 3.91}, "dipole_e_Å": 0.12}, {"state": "the path's end", "is": "a minimum", "energy_eV": -0.76, "lengths_Å": {"Br165–Hf30": 2.5, "Si161–F145": 1.66, "Si161–Br165": 3.94}, "bonded_neighbours_Å": {"Hf30": "F148 1.91, F128 2.09, F109 2.11, F134 2.15, F139 2.15, F117 2.18, Br165 2.50", "F145": "Si161 1.66, Hf24 2.30", "Si161": "F145 1.66, Br163 2.16, Br164 2.16, Br162 2.17", "Br165": "Hf30 2.50"}, "bader_charges_e": {"Hf30": 2.81, "F145": -0.87, "Si161": 2.9, "Br165": -0.59}, "gap_eV": {"r²SCAN+rVV10": 3.51, "HSE06-D3(BJ)": 4.49}, "dipole_e_Å": 0.61, "other_bonds_since_the_reactants": "Hf24–F145 parted"}, {"state": "the surface after the step", "is": "a minimum", "lengths_Å": {"Br165–Hf30": 2.48}, "bonded_neighbours_Å": {"Hf30": "F148 1.90, F128 2.07, F139 2.12, F109 2.15, F134 2.16, F117 2.30, Br165 2.48", "Br165": "Hf30 2.48"}, "bader_charges_e": {"Hf30": 2.79, "Br165": -0.56}, "gap_eV": {"r²SCAN+rVV10": 3.43, "HSE06-D3(BJ)": 4.41}, "band_edges_from_the_vacuum_eV": {"r²SCAN+rVV10": {"highest_filled": -8.21, "lowest_empty": -4.78}, "HSE06-D3(BJ)": {"highest_filled": -8.78, "lowest_empty": -4.37}}, "dipole_e_Å": 0.01}, {"state": "the leaving gas", "is": "a molecule of SiBr₃F", "lengths_Å": {"Si161–F145": 1.58}, "bonded_neighbours_Å": {"F145": "Si161 1.58", "Si161": "F145 1.58, Br164 2.18, Br162 2.18, Br163 2.18"}, "bader_charges_e": {"F145": -0.86, "Si161": 2.94}, "homo_lumo_gap_eV": {"r²SCAN+rVV10": 5.86, "HSE06-D3(BJ)": 6.57}}]}, "structures": {"about": "Positions in Å of the reacting groups and the atoms that hold them, with the vacuum along +z. The minima and saddles are r²SCAN+rVV10's. The slab is periodic in its plane, so two bonded atoms may be printed a cell apart.", "the path's start": "Hf24 2.90 2.65 17.86; Hf30 4.23 6.52 17.89; F109 5.43 5.92 16.34; F117 3.90 4.50 18.10; F128 5.84 7.79 18.02; F134 3.50 8.32 17.29; F139 2.82 6.09 16.37; F145 1.42 3.66 18.54; F148 4.66 6.35 19.72; Si161 1.69 6.02 21.35; Br162 -0.41 5.67 21.75; Br163 2.52 7.66 22.51; Br164 2.88 4.21 21.55; Br165 1.67 6.72 19.18", "the saddle": "Hf24 3.04 2.62 17.85; Hf30 4.26 6.52 17.87; F109 5.46 5.93 16.32; F117 3.99 4.45 18.00; F128 5.77 7.95 17.89; F134 3.43 8.31 17.27; F139 2.90 6.05 16.28; F145 1.88 3.74 19.18; F148 5.06 6.19 19.54; Si161 1.69 4.52 20.86; Br162 0.18 2.94 21.23; Br163 0.94 6.01 22.36; Br164 3.72 4.01 21.49; Br165 1.91 6.54 19.28", "the path's end": "Hf24 3.01 2.58 17.85; Hf30 4.35 6.49 17.86; F109 5.32 6.07 16.04; F117 3.69 4.44 18.18; F128 5.75 8.03 18.07; F134 3.54 8.29 17.04; F139 2.83 5.98 16.43; F145 1.74 3.55 19.51; F148 5.87 5.59 18.60; Si161 1.61 3.54 21.16; Br162 0.91 1.56 21.68; Br163 0.16 5.07 21.62; Br164 3.61 3.91 21.91; Br165 2.95 7.02 19.86", "the deeper bound state": "Hf25 -3.57 12.60 17.83; Hf30 4.26 6.41 17.91; F109 5.32 6.06 16.08; F117 3.17 4.46 18.39; F128 5.79 7.75 18.16; F134 3.58 8.28 17.08; F139 2.80 5.98 16.45; F145 -1.88 11.85 19.20; F148 5.58 5.19 18.53; Si161 -1.55 11.54 20.80; Br162 0.47 10.78 20.80; Br163 -1.81 13.45 21.81; Br164 -3.02 10.08 21.42; Br165 3.03 7.08 19.98"}, "notes_on_the_results": {"doubts": ["This path leaves the surface 0.37 eV above its lowest form, so its reaction energy, and any rise to its products, overstate what the exchange has to cost."]}, "run_times": ["search for a molecule's low forms with the learned potential OrbMol-v2, 2 runs (5 atoms): 10 to 11 s each on 8 vCPUs (AMD EPYC, Intel Xeon).", "search for the step's paths with the learned potential PET-MAD and D3(BJ) (165 atoms): 9,070 s on 16 vCPUs (AMD EPYC).", "r²SCAN+rVV10 relaxation, with the learned potential PET-MAD choosing the steps, 13 runs (160 to 165 atoms): 63 to 1,574 s each on 16 vCPUs (AMD EPYC, Intel Xeon).", "r²SCAN+rVV10 single point, with a search for lower electronic states, 16 runs (160 to 165 atoms): 126 to 407 s each on 16 vCPUs (AMD EPYC, AMD EPYC 9755, Intel Xeon).", "r²SCAN+rVV10 relaxation of a molecule in the DFT code, with the learned potential PET-MAD choosing the steps, 3 runs (5 atoms): 20 to 32 s each on 8 vCPUs (AMD EPYC, Intel Xeon).", "r²SCAN+rVV10 single point of a molecule in the DFT code, with a search for lower electronic states, 5 runs (5 atoms): 25 to 41 s each on 8 vCPUs (AMD EPYC, AMD EPYC 9755, Intel Xeon).", "r²SCAN+rVV10 search for saddles and their ends in the DFT code, with the learned potential PET-MAD choosing the steps (165 atoms): 2,354 s on 16 vCPUs (Intel Xeon).", "rev-vdW-DF2 single point of a molecule in the DFT code, with a search for lower electronic states, 4 runs (5 atoms): 20 to 42 s each on 8 vCPUs (AMD EPYC, Intel Xeon).", "RPBE single point of a molecule in the DFT code, with a search for lower electronic states, 4 runs (5 atoms): 10 to 22 s each on 8 vCPUs (AMD EPYC, Intel Xeon).", "HSE06-D3(BJ) single point of a molecule in the DFT code, with a search for lower electronic states, 2 runs (5 atoms): 27 s each on 8 vCPUs (Intel Xeon).", "ωB97M-V single point of a molecule in the DFT code, with a search for lower electronic states, 2 runs (5 atoms): 99 to 106 s each on 8 vCPUs (Intel Xeon).", "rev-vdW-DF2 single point, with a search for lower electronic states, 4 runs (160 to 165 atoms): 76 to 177 s each on 16 vCPUs (AMD EPYC, Intel Xeon).", "RPBE single point, with a search for lower electronic states, 4 runs (160 to 165 atoms): 57 to 72 s each on 16 vCPUs (AMD EPYC).", "HSE06-D3(BJ) single point, with a search for lower electronic states, 2 runs (160 to 165 atoms): 26 s each on one H100.", "ωB97M-V single point, with a search for lower electronic states, 3 runs (160 atoms): 65 to 72 s each on one H200.", "rev-vdW-DF2 single points on 4 structures in the DFT code, with a search for lower electronic states (165 atoms): 582 s on 16 vCPUs (Intel Xeon).", "RPBE single points on 4 structures in the DFT code, with a search for lower electronic states (165 atoms): 412 s on 16 vCPUs (Intel Xeon).", "HSE06-D3(BJ) single points on 4 structures in the DFT code, with a search for lower electronic states (165 atoms): 116 s on one H100.", "ωB97M-V single points on 4 structures in the DFT code, with a search for lower electronic states (165 atoms): 286 s on one H100.", "r²SCAN+rVV10 force constants by finite differences in the DFT code, 5 runs (160 to 165 atoms): 740 to 4,638 s each on 16 vCPUs (AMD EPYC, AMD EPYC 9755, Intel Xeon, Intel Xeon 6975P-C).", "r²SCAN+rVV10 force constants by finite differences in the DFT code, 2 runs (5 atoms): 205 to 298 s each on 8 vCPUs (Intel Xeon).", "search for bound states with the learned potential PET-MAD and D3(BJ) (165 atoms): 274 s on 16 vCPUs (Intel Xeon).", "ωB97M-V single point, with a search for lower electronic states (165 atoms): 77 s on one H100.", "HSE06-D3(BJ) single point, with a search for lower electronic states, 2 runs (160 atoms): 24 to 29 s each on one H200.", "search for low forms with the learned potential PET-MAD and D3(BJ) (160 atoms): 1,470 s on 16 vCPUs (AMD EPYC).", "r²SCAN+rVV10 relaxation of a molecule in the DFT code, with the learned potential OrbMol-v2 choosing the steps, 2 runs (5 atoms): 16 to 17 s each on 16 vCPUs (AMD EPYC).", "HSE06-D3(BJ) single point of a molecule in the DFT code, with a search for lower electronic states, 2 runs (5 atoms): 11 s each on one H200.", "ωB97M-V single point of a molecule in the DFT code, with a search for lower electronic states (5 atoms): 17 s on one H100.", "ωB97M-V single point of a molecule in the DFT code, with a search for lower electronic states (5 atoms): 17 s on one H200."]}